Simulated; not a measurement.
{"formula": "Rb2UI4Br2", "space_group": "C2/m", "property": "refractive index and optical absorption", "method": {"name": "r²SCAN+U by independent particles, moved to HSE06's gap, without excitons, local fields, phonons or spin–orbit coupling", "program": "dft", "known_error": "We have no test on magnets, and in our tests on 54 other crystals with direct gaps over 1.2 eV, it missed the refractive index measured below the gap by 3% on average."}, "notes": ["In a magnet one shift for all transitions is crude, and those within an ion's own shell, which colour many such crystals, are missing. With uranium, spin–orbit coupling could lower the edge by anything from almost nothing to about 1.2 eV, and no value from this spectrum is corrected for that. If p, d or f levels of uranium and I form a band edge, spin–orbit coupling mixes them, which can brighten a weak or forbidden transition, though not one that parity forbids, and can shrink the spread between polarisations. r²SCAN+U misplaces the f levels of uranium, so the transitions from or to them are unreliable.", "Spin–orbit coupling, which is left out, splits a partly filled f shell, and may change the gap and this spectrum markedly.", "The onsets share the error of HSE06's gap. We have no test on such magnets, and in our tests on four magnetic dioxides of actinides HSE06 missed the measured gap by 0.3 eV on average.", "The remaining notes are on the crystal's structure and ground state.", "The ground state's moments on uranium are the spins alone, without the orbital moments that spin–orbit coupling brings. The real moments on uranium, and their order, may be quite different, or they may vanish.", "In our tests on UO₂, CeO₂ and CeF₃, the gap in r²SCAN+U was about 1 to 3 eV too narrow (against the measured gaps in Chen and Kaltsoyannis, J. Phys. Chem. C 126, 11426, 2022; Lukens et al., Chemical Science, 2023; and Itoh et al., Journal of Luminescence, 2009).", "With spin–orbit coupling a gap in r²SCAN+U is usually too narrow, so it needn't be nearer the real one than the gap without.", "r²SCAN+U can choose the wrong magnetic order, or give one to a crystal that really has none."], "caution": "The crystal's structure or ground state is in some doubt; see the notes after the results.", "structure": {"cell": {"a": 13.623, "b": 8.426, "c": 6.871, "beta": 98.64}, "sites": [["Rb", "4i", 0.3417, 0, 0.7281], ["U", "2a", 0, 0, 0], ["I", "8j", 0.1017, 0.2558, 0.7907], ["Br", "4i", 0.156, 0, 0.3036]], "relaxed_in": "r²SCAN+U (U = 1 eV on uranium)", "starting_structure": "a calculated one from the Alexandria database"}, "values": {"refractive_index_at_long_wavelengths": 1.89, "electronic_permittivity": 3.59, "refractive_index_at_589_nm": 1.97, "refractive_index_at_589_nm_by_polarisation": {"at 46° from c": 1.92, "at 38° from a": 1.98, "along b": 2.01}, "birefringence_at_long_wavelengths": 0.063, "birefringence_at_589_nm": 0.087, "abbe_number": null, "onset_of_direct_absorption_at_1_per_μm_eV": 2.73, "onset_above_band_gap_eV": 0.13, "onset_of_direct_absorption_at_10_per_μm_eV": 4.17, "direct_absorption_at_589_nm_per_μm": 0, "efficiency_of_an_ideal_solar_cell_0.5_μm_thick_by_direct_absorption_percent": 7.0}, "ground_state": {"method": "r²SCAN+U", "program": "dft", "energy_above_hull_meV_per_atom": 19, "magnetic_order": "antiferromagnetic", "kind_of_order_is_decided_in_this_method": false}, "notes_on_the_results": {"notes": ["Every transition is moved up by 0.97 eV, which makes the least direct gap 2.60 eV, as in HSE06. That is also its band gap.", "The transition across r²SCAN+U's least direct gap is forbidden or nearly so: its Kane energy 2|p|²/m is under 0.01 eV. The first transition at that point whose mean Kane energy is 1 eV or more lies 2.97 eV higher.", "Some polarisation reaches 1 per μm at 2.66 eV, and each has done so by 2.92 eV. But they don't all reach it at once until 3.11 eV.", "Up to 10 eV, the mean ε₂, smoothed by 0.1 eV, has peaks of 0.84 at 3.3 eV, 2.1 at 5.1 eV, 3.7 at 5.9 eV and 5.9 at 8.4 eV.", "The mean index rises by 0.0793 from 656 to 486 nm, for an Abbe number of 12.3, which doesn't count, since the crystal absorbs at or near those wavelengths.", "Sunlight (AM1.5G) offers 5.0 mA/cm² above the band gap of 2.60 eV, of which a film 500 nm thick on a mirror, with no reflection at its front, absorbs 3.3. With only the radiative loss of a perfect absorber with that gap, a film's efficiency would be 7.0%.", "The remaining notes are on the crystal's structure and ground state.", "The magnetic order is undecided, since the lowest states are too close to rank with confidence.", "The gap depends on the order: in r²SCAN+U and on the same k-points, another state, with a net moment of 2.0 μB per formula unit, has a gap that is 0.12 eV narrower."]}, "run_times": {"this_property": ["HSE06 single point with band energies, 2 runs (18 atoms, 12 k-points, bands at 7 k-points, spin-polarised): 17 to 32 min each on 32 vCPUs (Intel Xeon).", "PBEsol+U single point, 2 runs (18 atoms, 4 k-points, spin-polarised): 31 to 42 s each on 4 vCPUs (Intel Xeon).", "PBEsol+U search for the lowest filling of the orbitals (18 atoms, 4 k-points, spin-polarised, light settings): 4.0 min on 4 vCPUs (Intel Xeon).", "r²SCAN+U single point with independent-particle optics, 2 runs (18 atoms, 72 k-points, spin-polarised): 2.5 min (1 k-point for the optics, 65 empty bands) and 32 min (152 empty bands, k·p interpolation between the k-points) on 16 vCPUs.", "Together these used 35 vCPU-hours."]}}